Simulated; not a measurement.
{"formula": "BaTi2O5", "space_group": "C2/m", "property": "a calculation that gave no result", "of": {"calculation": "a search for hops corrected by DFT", "settings": {"ion": "O", "by": "interstitial", "charge": 0, "directions": 1}}, "method": {"name": "a search for hops corrected by DFT, for the crystal as relaxed in r²SCAN", "program": "UPET 0.3.1, and the DFT code"}, "notes": ["The remaining notes are on the crystal's structure and ground state.", "A measured crystal that otherwise matches it is reported with a distortion to a lower symmetry, which the calculated one lacks.", "A real form can lie above another if it is made at high pressure or temperature. DFT can also misrank two forms, as r²SCAN puts rutile above anatase, and hcp Co above bcc.", "The gap in r²SCAN is typically 20 to 30% too narrow, by our tests."], "caution": "The crystal's structure or ground state is in some doubt; see the notes after the results.", "structure": {"cell": {"a": 16.938, "b": 3.885, "c": 9.525, "beta": 103.04}, "sites": [["Ba", "2a", 0, 0, 0], ["Ba", "4i", 0.1311, 0, 0.4843], ["Ti", "4i", 0.2945, 0, 0.1267], ["Ti", "4i", 0.3331, 0, 0.8031], ["Ti", "4i", 0.4617, 0, 0.2907], ["O", "2d", 0, 0.5, 0.5], ["O", "4i", 0.0344, 0, 0.7085], ["O", "4i", 0.1756, 0, 0.1619], ["O", "4i", 0.2353, 0, 0.8996], ["O", "4i", 0.2887, 0, 0.6221], ["O", "4i", 0.3479, 0, 0.3133], ["O", "4i", 0.3923, 0, 0.0747], ["O", "4i", 0.4417, 0, 0.7882]], "relaxed_in": "r²SCAN", "starting_structure": "a calculated one from the Materials Project"}, "ground_state": {"method": "r²SCAN", "program": "dft", "energy_above_hull_meV_per_atom": 8, "magnetic_order": "none"}, "notes_on_the_results": {"notes": ["No barrier is given for interstitial O in a neutral cell, since one candidate hop's saddle wasn't reached or wasn't sought, and the learned potential's rough energy halfway along it leaves open that this hop gives a lower path. The search ran in the learned potential PET-MAD, in a supercell of 72 atoms that repeats every 9.5 Å, with the crystal's lattice held. The supercell is neutral, but its interstitial may pass charge to the crystal's bands, and a real one may be charged. In PET-MAD the perfect supercell is slightly unstable: relaxed from small random shifts, its atoms end up to 0.11 Å from their sites, and its energy falls by 2.0 meV per atom, or 0.14 eV in all. The hops are those of the distorted supercell, with one of each kind standing for the rest. As the potential relaxes it, without DFT, the interstitial can rest in several forms. Form A is at (0.10, 0.32, 0.89), with 2 Ti at 2.02 to 2.08 Å and 1 O at 1.46 Å. Form B, which is 0.04 eV higher, is at (0.05, 0.50, 0.44), with 1 Ti at 1.91 Å and 1 O at 1.44 Å. Form C, which is as low, is at (0.50, 0.16, 0.45), with 1 Ti at 1.93 Å and 1 O at 1.44 Å. Form D, which is 0.21 eV higher, is at (0.48, 0.44, 0.37), with 1 Ti at 1.91 Å and 1 O at 1.45 Å. Form E, which is 0.21 eV higher, is at (0.06, 0.00, 0.79), with 1 Ti at 1.96 Å and 1 O at 1.44 Å. Form F is 0.28 eV higher, G is 0.43 eV higher and H is 0.43 eV higher. In r²SCAN, with the potential's correction for the cell's size, form B is the lowest, and form C is 0.01 eV higher, form A is 0.04 eV higher and form E is 0.24 eV higher. Energies are counted from the interstitial's lowest form, and the potential's values, with the same correction for the cell's size, are in brackets. Those values, all of the potential's other figures below and the lengths of the hops come from structures that the potential relaxed and DFT didn't. The potential's figures are counted from its own lowest form, which it puts 0.04 eV below the one that is lowest in r²SCAN. The interstitial's hop calculated in r²SCAN is one from form B to form E, in which 2 atoms move together, by 2.65 and 0.85 Å, with its saddle at 0.25 eV (0.21). For the form that is 0.04 eV higher, DFT's energy is that of a structure which the potential relaxed and DFT didn't. The potential's own energies, on structures that it relaxed and DFT didn't, give 0.21 eV. Taken as they stand, DFT's give a path along b at 0.25 eV, which includes +0.07 eV for the cell's size, from structures that the potential relaxed and DFT didn't. That figure fails a check, so it may be far off, and doesn't count as a value. For such a defect a potential can be much farther from DFT than for a simple ion in a salt. In the supercell the potential has 0.20 eV for the saddle that limits its own easiest path, and on the same structures, with no atom moved, a second potential, PET-OMat, has 0.18 eV.", "The remaining notes are on the crystal's structure and ground state.", "Another structure of this formula, one from the Materials Project in space group Pnma, lies 6 meV per atom below the crystal."]}, "run_times": {"this_calculation": ["The learned potential PET-MAD, relaxations and nudged elastic bands for an interstitial's hops, then single points of the smaller cell in PET-OMat (73 atoms, at least 20 paths, minima and saddles relaxed again with 289 atoms): 2.0 h on 16 vCPUs (AMD EPYC).", "The learned potential PET-MAD, finite-difference Hessian to precondition DFT's steps, 5 runs (73 atoms): 54 to 60 s each on 4 vCPUs (Intel Xeon), summing to 4.7 min.", "r²SCAN single point, 9 runs (73 atoms, 1 k-point, spin-polarised): 37 to 74 s each on 4 vCPUs (AMD EPYC), summing to 8.7 min.", "Together these used 33 vCPU-hours."]}}